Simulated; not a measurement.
{"formula": "Zr6PTe2", "space_group": "P-62m", "property": "relaxed structure and formation energy", "method": {"name": "r²SCAN", "program": "dft", "known_error": "On compounds other than oxides and halides in our tests, it missed measured formation enthalpies by 0.06 eV per atom and volumes by 1.6% on average. Its competing phases and elements may have used any of our builds. Put on one zero, their energies agreed within 0.13 meV per atom in nine of ten, but about one magnetic run in fifty ended in another state."}, "notes": ["A learned potential took the relaxation's first steps, and DFT finished it. No distortion of lower symmetry was looked for, except any that an order of spins or orbitals brings, so the crystal may be unstable against one.", "The values with spin–orbit coupling rest on a further run, with no atom moved. All the others leave it out.", "The hull is built from a list of measured and predicted phases of these elements, in the same method. Most of those were relaxed by a learned potential and then loosely by DFT, which in a few left the potential's cell as it was.", "In our tests the cohesive energies of 22 transition metals missed by 0.4 eV per atom on average, and a compound carries its elements' errors in proportion.", "The states at the Fermi level are averaged over about 0.1 eV.", "A label such as Zr1 counts that element's sites, in the structure's order.", "Our list of phases has no other structure of this formula, so none was compared."], "structure": {"cell": {"a": 7.654, "c": 3.759}, "sites": [["Zr", "3f", 0.3811, 0, 0], ["Zr", "3g", 0.7558, 0, 0.5], ["P", "1a", 0, 0, 0], ["Te", "2d", "1/3", "2/3", 0.5]], "relaxed_in": "r²SCAN", "before_relaxation": {"source": "a calculated one from the Alexandria database", "space_group": "P-62m", "cell": {"a": 7.674, "c": 3.763}, "sites": [["Zr", "3f", 0.3811, 0, 0], ["Zr", "3g", 0.7557, 0, 0.5], ["P", "1a", 0, 0, 0], ["Te", "2d", "1/3", "2/3", 0.5]]}}, "values": {"formation_energy_eV_per_atom": -0.845, "energy_above_hull_meV_per_atom": 59, "cohesive_energy_eV_per_atom": 5.52, "band_gap_eV": 0.0, "states_at_fermi_level_per_eV_per_atom": 1.1, "unenhanced_sommerfeld_coefficient_mJ_per_K2_per_mol_of_atoms": 2.59, "density_g_per_cm3": 7.26, "volume_Å3_per_atom": 21.19, "magnetic_order": "none", "list_of_orders": [{"order": "parallel spins (0.2 μB on Zr)", "energy_meV_per_magnetic_atom": -2.5}, {"order": "no moments", "energy_meV_per_magnetic_atom": 0}], "formation_energy_with_spin_orbit_eV_per_atom": -0.842, "band_gap_with_spin_orbit_eV": 0.0, "states_at_fermi_level_with_spin_orbit_per_eV_per_atom": 1.06, "dimensions_of_bonding": 3, "is_polar": false, "nearest_neighbours_Å": {"Zr–P": 2.65, "Zr–Te": 2.95}, "neighbours": {"Zr1": "1 P at 2.92 Å, 4 Te at 3.04 Å and 8 Zr (4 at 3.18, 2 at 3.43 and 2 at 3.76 Å)", "Zr2": "2 P at 2.65 Å (90° apart), 2 Te at 2.95 Å and 10 Zr at 3.18 to 3.76 Å [ZrP₂Te₂ tetrahedron, angles 90 to 118°]", "P": "9 Zr (6 at 2.65 and 3 at 2.92 Å) [PZr₉ tricapped trigonal prism]", "Te": "9 Zr (3 at 2.95 and 6 at 3.04 Å)"}, "lowest_mixture_of_other_formulas": [{"formula": "Zr3P", "space_group": "P4_2/n", "share_of_atoms": 0.444, "formation_energy_eV_per_atom": -0.944, "structure_is_from": "the Materials Project"}, {"formula": "Zr5Te4", "space_group": "I4/m", "share_of_atoms": 0.429, "formation_energy_eV_per_atom": -0.961, "structure_is_from": "the Materials Project"}, {"formula": "Zr3Te", "space_group": "I-4", "share_of_atoms": 0.127, "formation_energy_eV_per_atom": -0.577, "structure_is_from": "the Materials Project"}], "energy_above_that_mixture_meV_per_atom": 59}, "notes_on_the_results": {"notes": ["Through its 1 P and 4 Te, Zr1 shares edges with 12 Zr, and corners with 16 Zr (Zr–P/Te–Zr 120 to 142°). Through its 2 P and 2 Te, Zr2 shares edges with 8 Zr, and corners with 16 Zr (Zr–P/Te–Zr 90 to 142°).", "The formation energy is relative to ω-Zr (lower in r²SCAN than its usual form), black P (measured enthalpies usually start from red P or else from white P, which lies higher) and trigonal Te.", "The relaxed crystal is itself among the listed phases, one built by analogy with a form of Zr₆Bi₂P.", "This is the lowest state found from nine collinear starts. The list's distances and energies, per magnetic atom, are from rougher runs with fewer k-points, on the structure relaxed from parallel spins. With the two compared states relaxed and with the full k-points, the lowest of them loses its moments. The atoms that count as magnetic here are half of the Zr."]}, "run_times": {"relaxation_and_ground_state": ["The learned potential PET-MAD, first guess at the structure, which DFT may not use (9 atoms): 15 s on 4 vCPUs (AMD EPYC).", "r²SCAN single point, 14 runs: from 13 s (9 atoms, 250 k-points, light settings) to 1.9 min (9 atoms, 637 k-points, spin-polarised) on 4 vCPUs (AMD EPYC), summing to 9.6 min.", "r²SCAN single point, 7 runs (18 atoms, spin-polarised, light settings): from 10 s (5×5×5 k-mesh) to 40 s (180 k-points) on 16 vCPUs (AMD EPYC), summing to 3.2 min.", "r²SCAN relaxation (9 atoms, 250 k-points, 6 steps): 33 s on 4 vCPUs (AMD EPYC).", "r²SCAN single point with band energies (9 atoms, 275 k-points, bands at 132 k-points): 12 s on 16 vCPUs (AMD EPYC).", "r²SCAN single point with density of states (9 atoms, 128 k-points, 1,024-point k-mesh for the density of states): 19 s on 4 vCPUs (AMD EPYC).", "r²SCAN+SOC single point with density of states (9 atoms, 128 k-points, 1,024-point k-mesh for the density of states): 23 s on 16 vCPUs (AMD EPYC).", "Together these used 1.7 vCPU-hours."]}}